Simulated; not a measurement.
{"formula": "YMn2Al5", "space_group": "I4/mmm", "property": "Bader charges", "method": {"name": "r²SCAN, with Bader's analysis of the density", "program": "our DFT code", "known_error": "In our tests on over 100 crystals, our DFT code's and VASP's mean charges of an element differed by 0.01 e in the median, and by about 0.3 e at most, in perchlorates, where our DFT code's match a calculation with all the electrons."}, "notes": ["Sites are numbered by element in the order of the structure's list, and are given only where an element's atoms differ by 0.05 e or more.", "A Bader charge is not an oxidation state: in a salt it's usually smaller, and in an alloy it also counts how the atoms share the space.", "Our own script averages the atoms' charges, and gives any maximum of the density on a bond between two like atoms of a non-metal or metalloid to those atoms.", "Electrons between the atoms, as in an electride, count as an atom's unless the density has a maximum there.", "The remaining notes are on the crystal's structure and ground state.", "r²SCAN can give a metal moments that are too large, or that the real one lacks, and can choose the wrong order."], "values": {"mean_charges_e": {"Y": 1.25, "Mn": -0.6, "Al": -0.01}, "charges_of_unlike_sites_e": {"Al1": -0.52, "Al2": 0.12}, "mean_basin_volumes_Å3": {"Y": 15.4, "Mn": 16.9, "Al": 16.7}}, "structure": {"cell": {"a": 4.086, "c": 15.908}, "sites": [["Y", "2a", 0, 0, 0], ["Mn", "4e", 0, 0, 0.242], ["Al", "2b", 0, 0, 0.5], ["Al", "8g", 0, 0.5, 0.1417]], "relaxed_in": "r²SCAN", "starting_structure": "a calculated one from the Alexandria database"}, "ground_state": {"method": "r²SCAN", "program": "our DFT code", "energy_above_hull_meV_per_atom": 59, "magnetic_order": "antiferromagnetic"}, "run_times": {"this_property": ["Our DFT code, r²SCAN single point with Bader charges (16 atoms, 392 k-points, spin-polarised): 30 s on 16 vCPUs (AMD EPYC)."]}}